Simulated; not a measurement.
{"formula": "RbRhF5", "space_group": "Imma", "property": "relaxed structure and formation energy", "method": {"name": "r²SCAN", "program": "dft", "known_error": "On oxides and halides in our tests, it missed measured formation enthalpies by 0.07 eV per atom and volumes by 1% on average. Its competing phases and elements may have used any of our builds. Put on one zero, their energies agreed within 0.13 meV per atom in nine of ten, but about one magnetic run in fifty ended in another state."}, "notes": ["A learned potential took the relaxation's first steps, and DFT finished it. No distortion of lower symmetry was looked for, except any that an order of spins or orbitals brings, so the crystal may be unstable against one.", "The hull is built from a list of measured and predicted phases of these elements, in the same method. Most of those were relaxed by a learned potential and then loosely by DFT, which in a few left the potential's cell as it was.", "In our tests the cohesive energies of 22 transition metals missed by 0.4 eV per atom on average, and a compound carries its elements' errors in proportion.", "A label such as F1 counts that element's sites, in the structure's order.", "The formation energy is relative to bcc Rb, fcc Rh and F₂ molecules.", "The calculation leaves out spin–orbit coupling, which is strong on Rh, and can change or remove the moments, and with them the order and any gap.", "r²SCAN can choose the wrong magnetic order, or give one to a crystal that really has none."], "caution": "Some of these results are doubtful; see the notes after them.", "values": {"formation_energy_eV_per_atom": -2.182, "energy_above_hull_meV_per_atom": 22, "cohesive_energy_eV_per_atom": 3.69, "band_gap_eV": 0.88, "gap_is_direct": false, "least_direct_gap_eV": 0.9, "density_g_per_cm3": 3.9, "volume_Å3_per_atom": 17.24, "magnetic_order": "antiferromagnetic", "kind_of_order_is_decided_in_this_method": true, "net_moment_μB_per_formula_unit": 0.0, "dimensions_of_bonding": 3, "is_polar": false, "nearest_neighbours_Å": {"Rh–F": 1.89, "Rb–F": 2.81}, "neighbours": {"Rb": "9 F at 2.81 to 3.05 Å", "Rh": "6 F (4 at 1.89 and 2 at 1.99 Å) [RhF₆ octahedron, angles 84 to 96°]", "F1": "2 Rh at 1.99 Å (142° apart) and 1 Rb at 3.05 Å", "F2": "1 Rh at 1.89 Å and 2 Rb at 2.87 Å", "F3": "1 Rh at 1.89 Å and 2 Rb at 2.81 and 2.95 Å"}, "shortest_distances_of_other_pairs_Å": {"Rh–Rh": 3.77, "Rb–Rb": 3.81}, "lowest_mixture_of_other_formulas": [{"formula": "Rb2RhF6", "space_group": "P-3m1", "share_of_atoms": 0.429, "formation_energy_eV_per_atom": -2.463, "structure_is_from": "the Materials Project"}, {"formula": "RbRhF6", "space_group": "R-3", "share_of_atoms": 0.381, "formation_energy_eV_per_atom": -2.074, "structure_is_by_analogy": true}, {"formula": "RhF3", "space_group": "R-3c", "share_of_atoms": 0.191, "formation_energy_eV_per_atom": -1.811, "structure_is_from": "the Materials Project"}], "energy_above_that_mixture_meV_per_atom": 9}, "structure": {"cell": {"a": 7.537, "b": 8.073, "c": 7.933}, "sites": [["Rb", "4e", 0, 0.25, 0.7157], ["Rh", "4c", 0.25, 0.25, 0.25], ["F", "4e", 0, 0.25, 0.3312], ["F", "8g", 0.25, 0.0158, 0.25], ["F", "8i", 0.1952, 0.25, 0.0179]], "relaxed_in": "r²SCAN", "before_relaxation": {"source": "a calculated one from the Alexandria database", "space_group": "Imma", "cell": {"a": 7.673, "b": 8.208, "c": 8.093}, "sites": [["Rb", "4e", 0, 0.25, 0.7181], ["Rh", "4c", 0.25, 0.25, 0.25], ["F", "4e", 0, 0.25, 0.3305], ["F", "8g", 0.25, 0.0154, 0.25], ["F", "8i", 0.1974, 0.25, 0.0176]]}}, "notes_on_the_results": {"notes": ["Through its 6 F, Rh shares corners with 2 Rh (Rh–F–Rh 142°). That count leaves out Rb.", "The crystal lies 22 meV per atom above another structure of this formula, one built by analogy in space group P2_12_12_1. That structure has a formation energy of −2.205 eV per atom and 15.4 Å³ per atom, and is listed with 28 atoms in its primitive cell. On its own mesh of k-points, that structure's gap is 0.6 eV in r²SCAN (a full calculation may find another magnetic order, and a gap that differs by about 1 eV).", "The relaxed crystal is itself among the listed phases, one from Alexandria.", "The band gap is indirect, from the zone-boundary point k = (0, 1, 0) to the zone-boundary point k = (0, 0.5, 0.5). The least direct gap lies at a point near k = (0, 0, 0.46). Here k is in the reciprocal axes of the conventional cell.", "Without a U, the gap in r²SCAN of a compound with moments on an open d shell can be several times too narrow."]}, "run_times": {"relaxation_and_ground_state": ["The learned potential PET-MAD, first guess at the structure, which DFT may not use (14 atoms): 8 s on 4 vCPUs (Intel Xeon).", "r²SCAN single point, 5 runs (14 atoms): from 8 s (4×4×4 k-mesh, light settings) to 18 s (4×4×4 k-mesh, spin-polarised, light settings) on 4 vCPUs (Intel Xeon), summing to 66 s.", "r²SCAN single point, 8 runs (spin-polarised): from 8 s (28 atoms, 36 k-points, light settings) to 24 s (14 atoms, 6×6×6 k-mesh) on 16 vCPUs (Intel Xeon), summing to 97 s.", "r²SCAN relaxation (14 atoms, 72 k-points, spin-polarised, 5 steps): 9 s on 16 vCPUs (Intel Xeon).", "r²SCAN single point with band energies, 2 runs (14 atoms, 192 k-points, spin-polarised): 17 s (bands at 24 k-points) and 49 s (bands at 173 k-points) on 16 vCPUs (Intel Xeon).", "Together these used 51 vCPU-minutes."]}}